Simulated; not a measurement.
{"formula": "FeCo2ZnC", "space_group": "C2/m", "property": "Bader charges", "method": {"name": "r²SCAN, with Bader's analysis of the density", "program": "our DFT code", "known_error": "In our tests on over 100 crystals, our DFT code's and VASP's mean charges of an element differed by 0.01 e in the median, and by about 0.3 e at most, in perchlorates, where our DFT code's match a calculation with all the electrons."}, "notes": ["A Bader charge is not an oxidation state: in a salt it's usually smaller, and in an alloy it also counts how the atoms share the space.", "Our own script averages the atoms' charges, and gives any maximum of the density on a bond between two like atoms of a non-metal or metalloid to those atoms.", "Electrons between the atoms, as in an electride, count as an atom's unless the density has a maximum there.", "The remaining notes are on the crystal's structure and ground state.", "r²SCAN puts the magnetic metals Cr, Fe and Co too low in energy beside many of their compounds, so one that has been made can seem unstable, most of all where that element is among its competing phases.", "r²SCAN can give a metal moments that are too large, or that the real one lacks, and can choose the wrong order."], "caution": "The crystal's structure or ground state is in some doubt; see the notes after the results.", "structure": {"cell": {"a": 5.321, "b": 5.383, "c": 3.795, "beta": 93.31}, "sites": [["Fe", "2a", 0, 0, 0], ["Co", "4f", 0.25, 0.25, 0.5], ["Zn", "2b", 0, 0.5, 0], ["C", "2c", 0, 0, 0.5]], "relaxed_in": "r²SCAN", "starting_structure": "a calculated one from the Alexandria database"}, "values": {"mean_charges_e": {"Fe": 0.53, "Co": 0.32, "Zn": 0.17, "C": -1.34}, "mean_basin_volumes_Å3": {"Fe": 10.8, "Co": 11.0, "Zn": 12.8, "C": 8.6}}, "ground_state": {"method": "r²SCAN", "program": "our DFT code", "energy_above_hull_meV_per_atom": 211, "magnetic_order": "antiferromagnetic", "kind_of_order_is_decided_in_this_method": false}, "notes_on_the_results": {"notes": ["The remaining notes are on the crystal's structure and ground state.", "The crystal's relaxation began in space group P4/mmm with 5 atoms in the primitive cell, and didn't keep that symmetry.", "The magnetic order is undecided, since the lowest states are too close to rank with confidence.", "Against the structure on which the magnetic orders were first compared, the lowest one's relaxation strains the crystal by up to 2.9%."]}, "run_times": {"this_property": ["Our DFT code, r²SCAN single point with Bader charges (10 atoms, 800 k-points, spin-polarised): 3.9 min on 16 vCPUs (AMD EPYC)."]}}